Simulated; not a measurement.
{"formula": "MoS2", "space_group": "R3m", "property": "a dopant's or impurity's charge states, levels and formation energy", "of": {"defect": "Co on Mo's site"}, "series": ["Guests on Mo's site in MoS2 (R3m)", "Co on Mo's site in different crystals"], "results": {"r²SCAN+rVV10": {"method": {"name": "r²SCAN+rVV10 supercell at one k-point, searched from several starting structures in PBEsol, corrected for its size, and set against HSE06's band edges, with the energies of the states that are stable or nearly so from a larger supercell of 96 atoms at four k-points", "program": "VASP 6.6.1 for the supercells and the alignment of the band edges, and our DFT code for the host's permittivities, gap in HSE06 and competing phases, with our own scripts for the search, the relaxations and the size correction", "known_error": "As it's run here, against 45 measured levels of 3d metals on a site (19 in Si or Ge), this method was 0.21 eV off on average, or 17% of the gap (101% at worst), and mostly too high, where guessing mid-gap is 24% off. Any that it didn't find in the gap (8) count as at its edge. That missed our pass mark, since it often mistook the change from one guest to another. As it's run here, 30 levels of 3d metals were 0.19 eV from measured ones on average, or 22% of their mean depth, and mostly too high. Any that it didn't find in the gap (1) count as at its edge. The tests of the method as it's run here weren't blind: the calculation, and our rules for which values count, were refined after results on those cases had been seen, though nothing was fitted to them. With earlier builds and no larger supercell, a blind test passed our mark on 28 levels of Ti to Cu, nearly all in tetrahedral semiconductors, whose depths were 0.18 eV from measured ones on average (21% of the mean depth), though both in gaps of over 3.5 eV were 0.8 eV too high. Formation energies were checked only for 8 interstitial 3d metals in Si, and were 0.43 eV (16%) from measured ones on average, and mostly too low.", "formation_energies": "They are VASP's, all lowered by 0.01 eV, which is our DFT code's difference from it on single points at a charge of −1, each with its own elements. That is because VASP's PAW files here are lighter."}, "values": {"host_band_gap_in_HSE06_eV": 1.43, "stable_charges": [0, -1, -2], "transition_levels": [{"charges": "0/-1", "above_valence_band_eV": 0.6, "below_conduction_band_eV": 0.82}, {"charges": "-1/-2", "above_valence_band_eV": 0.89, "below_conduction_band_eV": 0.54}], "formation_energy_with_fermi_level_at_valence_band_top_eV": {"+3": 3.63, "+2": 2.93, "+1": 2.77, "0": 2.76, "-1": 3.36, "-2": 4.24, "-3": 6.04}, "formation_energy_with_fermi_level_in_mid_gap_eV": 2.65, "growth_for_these_energies": {"favours_the_defect": "most", "chemical_potentials_from_elements_at_0_K_eV": {"Co": -0.9, "Mo": -2.31}, "in_equilibrium_with": ["solid CoS₂ from the Materials Project"]}, "unpaired_electrons": {"0": null, "-1": null, "-2": 5}}, "bader_charges": {"method": "Bader's partition of r²SCAN+rVV10's density in our DFT code, on VASP's structures and spins, in units of e. They are usually much smaller than formal charges.", "by_the_cell's_charge": {"0": {"guest": 0.74, "atom_that_it_replaces": 1.33, "nearest_neighbours": [{"element": "S", "count": 6, "mean_charge": -0.59, "in_the_perfect_crystal": -0.66}]}, "−1": {"guest": 0.82, "atom_that_it_replaces": 1.33, "nearest_neighbours": [{"element": "S", "count": 6, "mean_charge": -0.64, "in_the_perfect_crystal": -0.66}]}, "−2": {"guest": 0.91, "atom_that_it_replaces": 1.33, "nearest_neighbours": [{"element": "S", "count": 6, "mean_charge": -0.71, "in_the_perfect_crystal": -0.66}]}}}, "second_code": {"method": "Our DFT code repeated the stable states in r²SCAN+rVV10 as single points on VASP's structures and spins, with its own PAW files and its own energies of the elements. It then searched each for a lower electronic state, with the spin free and the atoms held. The structures, the band edges, any change in a larger supercell and any hydrogen-like estimate are taken from the first calculation, so those aren't checked.", "levels_above_valence_band": {"(0/−1)": {"VASP_eV": 0.6, "dft_eV": 0.59, "difference_as_percent_of_the_gap": -0.9}, "(−1/−2)": {"VASP_eV": 0.89, "dft_eV": 0.87, "difference_as_percent_of_the_gap": -1.1}}, "formation_energy_from_the_elements_in_mid_gap": {"VASP_eV": 4.07, "dft_eV": 4.06, "difference_as_percent": -0.3}, "search_by_charge": {"0": "It found no state more than 0.05 eV lower.", "−1": "It found no state more than 0.05 eV lower.", "−2": "It found no state more than 0.05 eV lower."}}}, "HSE06": {"method": {"name": "HSE06 supercell at one k-point, with the atoms relaxed from where r²SCAN+rVV10 left them after a search in PBEsol, and also from where the other hybrid did, and corrected for its size, with r²SCAN+rVV10's changes of energy in a larger supercell of 96 atoms at four k-points", "program": "Our DFT code, after the semilocal runs in VASP 6.6.1, with our own scripts for the search, the relaxations and the size correction", "known_error": "As it's run here, against 45 measured levels of 3d metals on a site (19 in Si or Ge), this method was 0.18 eV off on average, or 16% of the gap (101% at worst), where guessing mid-gap is 24% off. Any that it didn't find in the gap (7) count as at its edge. That missed our pass mark, since it often mistook the change from one guest to another. As it's run here, 30 levels of 3d metals were 0.18 eV from measured ones on average, or 21% of their mean depth. Any that it didn't find in the gap (5) count as at its edge. The tests of the method as it's run here weren't blind: the calculation, and our rules for which values count, were refined after results on those cases had been seen, though nothing was fitted to them."}, "values": {"host_band_gap_eV": 1.3, "stable_charges": [0, -1, -2], "transition_levels": [{"charges": "0/-1", "above_valence_band_eV": 0.31, "below_conduction_band_eV": 0.98}, {"charges": "-1/-2", "above_valence_band_eV": 0.75, "below_conduction_band_eV": 0.55}], "capture_of_a_carrier": {"check_of_the_relaxation_energy": {"method": "r²SCAN+rVV10 in VASP, on its own structures, corrected for each cell's size", "in_the_first_supercell_at_one_k_point_eV": 0.01, "in_96_atoms_with_four_k_points_eV": 0.01}, "charge_before": -2, "captures": "hole", "zero_phonon_line_eV": 0.75, "relaxation_energy_eV": 0.04, "mean_phonon_energy_meV": null, "huang_rhys_factor": null, "classical_barrier_to_nonradiative_capture_eV": null, "emission_peak_if_radiative_eV": 0.71, "emission_width_at_300_K_eV": 0.11}}}, "DD-RSH-CAM": {"method": {"name": "DD-RSH-CAM supercell at one k-point, with the atoms relaxed from where r²SCAN+rVV10 left them after a search in PBEsol, and also from where the other hybrid did, and corrected for its size, with r²SCAN+rVV10's changes of energy in a larger supercell of 96 atoms at four k-points", "program": "Our DFT code, after the semilocal runs in VASP 6.6.1, with our own scripts for the search, the relaxations and the size correction", "known_error": "As it's run here, against 42 measured levels of 3d metals on a site (19 in Si or Ge), this method was 0.23 eV off on average, or 19% of the gap (89% at worst), where guessing mid-gap is 24% off. Any that it didn't find in the gap (7) count as at its edge. That missed our pass mark, since it often mistook the change from one guest to another. It gave no value for 3 more. As it's run here, 27 levels of 3d metals were 0.44 eV from measured ones on average, or 51% of their mean depth. We count that as a miss. Any that it didn't find in the gap (7) count as at its edge. It gave no value for 3 more, which may be the harder ones. The tests of the method as it's run here weren't blind: the calculation, and our rules for which values count, were refined after results on those cases had been seen, though nothing was fitted to them."}, "values": {"host_band_gap_eV": 1.32, "stable_charges": [0, -1, -2, -3], "transition_levels": [{"charges": "0/-1", "above_valence_band_eV": 0.24, "below_conduction_band_eV": 1.08}, {"charges": "-1/-2", "above_valence_band_eV": 0.74, "below_conduction_band_eV": 0.58}, {"charges": "-2/-3", "above_valence_band_eV": 1.32, "below_conduction_band_eV": 0.01}], "capture_of_a_carrier": {"check_of_the_relaxation_energy": {"method": "r²SCAN+rVV10 in VASP, on its own structures, corrected for each cell's size", "in_the_first_supercell_at_one_k_point_eV": 0.01, "in_96_atoms_with_four_k_points_eV": 0.01}, "charge_before": -2, "captures": "hole", "zero_phonon_line_eV": 0.74, "relaxation_energy_eV": 0.07, "mean_phonon_energy_meV": null, "huang_rhys_factor": null, "classical_barrier_to_nonradiative_capture_eV": null, "emission_peak_if_radiative_eV": 0.67, "emission_width_at_300_K_eV": 0.14}}}}, "formation_energy_from_the_elements_in_mid_gap": {"about": "The guest comes from its element at 0 K, and any atom that it replaces returns to its own, so no compound limits their chemical potentials. The Fermi level is in the middle of HSE06's gap, and each method has its own lowest charge there. The elements have r²SCAN's structures and magnetic orders in each method, but for weak moments and moves worth under 0.05 eV, and any change that r²SCAN found in a larger supercell is added in each. Unless it's noted otherwise, the r²SCAN and rev-vdW-DF2 values are VASP's, shifted by our DFT code's difference from it on single points in r²SCAN. The HSE06 value comes from the same code and supercells as its levels, with no dispersion forces. The rev-vdW-DF2 value comes from single points in VASP on r²SCAN's structures and spins, at each charge within 0.5 eV of the lowest in r²SCAN. HSE06's and rev-vdW-DF2's formation energies haven't been checked against measurements. HSE06's value rests on elemental Co and Mo, and a hybrid is poorly suited to a magnetic metal.", "r²SCAN+rVV10": {"program": "VASP, shifted towards our DFT code", "charge": -1, "energy_eV": 4.06}, "HSE06": {"program": "our DFT code", "charge": -1, "energy_eV": 3.89, "by_charge_with_fermi_level_at_valence_band_top_eV": {"0": 4.22, "−1": 4.54, "−2": 5.28}}, "rev-vdW-DF2": {"program": "VASP, shifted towards our DFT code", "charge": -1, "energy_eV": 3.98}, "agreement": {"on_the_sign": "they agree", "spread_eV": 0.17, "spread_as_percent_of_the_mean_size": 4}}, "explaining_quantities": {"about": "These are for the first supercell, and the charges that came out stable, except those whose energy is only an estimate. Each functional relaxes from the last one's structure, and stops once it's predicted to gain under 8 meV more (16 in r²SCAN, after its first step), so distances may be a few hundredths of an Å off its own minimum, or still the last one's. One k-point can split bonds that should be equal, by as much as 6% for a soft centre in a narrow gap, and so a splitting of that size doesn't show a real distortion. A guest's move off its site may be false too. Orbitals are Kohn–Sham ones at the supercell's one k-point, which misses the band edges, and count from that functional's own valence-band top with no correction for the cell's charge, so they aren't transition levels. The nearest atoms needn't all be bonded.", "host_band_edges_on_r²SCAN+rVV10's_structure_with_the_mean_potentials_aligned": {"r²SCAN+rVV10": {"valence_band_top_eV": 0.0, "conduction_band_bottom_eV": 1.03}, "HSE06": {"valence_band_top_eV": -0.29, "conduction_band_bottom_eV": 1.14}}, "host_static_permittivity_in_r²SCAN_principal_values": [5.9, 14.9, 14.9], "r²SCAN+rVV10": {"moments_and_shares": "within VASP's atomic spheres", "nearest_atoms_of_the_replaced_atom_Å": {"S": [2.4, 2.4, 2.4, 2.4, 2.4, 2.4]}, "by_charge": {"0": {"is_settled": false, "no_atom_moved_in_this_functional": true, "nearest_atoms_Å": {"S": [2.23, 2.24, 2.26, 2.27, 2.35, 2.64]}, "guest_off_its_site_Å": 0.26, "largest_move_of_a_host_atom_Å": 0.21, "the_cell's_moment_μB": 3, "moment_on_the_guest_μB": 1.16, "highest_filled_orbital": {"eV": -0.16, "percent_on_the_guest": 13}, "lowest_empty_orbital": {"eV": 0.34, "percent_on_the_guest": 23}}, "-1": {"is_settled": false, "no_atom_moved_in_this_functional": true, "nearest_atoms_Å": {"S": [2.24, 2.24, 2.32, 2.32, 2.46, 2.47]}, "guest_off_its_site_Å": 0.13, "largest_move_of_a_host_atom_Å": 0.11, "the_cell's_moment_μB": 4, "moment_on_the_guest_μB": 1.73, "highest_filled_orbital": {"eV": 0.0, "percent_on_the_guest": 14}, "lowest_empty_orbital": {"eV": 0.43, "percent_on_the_guest": 41}}, "-2": {"no_atom_moved_in_this_functional": true, "nearest_atoms_Å": {"S": [2.38, 2.38, 2.39, 2.39, 2.39, 2.4]}, "guest_off_its_site_Å": 0.02, "largest_move_of_a_host_atom_Å": 0.03, "the_cell's_moment_μB": 5, "moment_on_the_guest_μB": 2.46, "highest_filled_orbital": {"eV": 0.1, "percent_on_the_guest": 8}, "lowest_empty_orbital": {"eV": 0.81, "percent_on_the_guest": 32}}}}, "HSE06": {"moments_and_shares": "Hirshfeld's and Voronoi's, in our DFT code", "nearest_atoms_of_the_replaced_atom_Å": {"S": [2.39, 2.39, 2.39, 2.39, 2.39, 2.39]}, "by_charge": {"0": {"nearest_atoms_Å": {"S": [2.41, 2.41, 2.41, 2.41, 2.42, 2.43]}, "guest_off_its_site_Å": 0.08, "largest_move_of_a_host_atom_Å": 0.11, "the_cell's_moment_μB": 3, "moment_on_the_guest_μB": 2.4, "highest_filled_orbital": {"eV": -0.41, "percent_on_the_guest": 5}, "lowest_empty_orbital": {"eV": 0.48, "percent_on_the_guest": 5}}, "-1": {"nearest_atoms_Å": {"S": [2.4, 2.4, 2.42, 2.43, 2.43, 2.44]}, "guest_off_its_site_Å": 0.05, "largest_move_of_a_host_atom_Å": 0.07, "the_cell's_moment_μB": 4, "moment_on_the_guest_μB": 2.49, "highest_filled_orbital": {"eV": -0.22, "percent_on_the_guest": 5}, "lowest_empty_orbital": {"eV": 0.68, "percent_on_the_guest": 5}}, "-2": {"nearest_atoms_Å": {"S": [2.4, 2.4, 2.41, 2.41, 2.42, 2.42]}, "guest_off_its_site_Å": 0.02, "largest_move_of_a_host_atom_Å": 0.07, "the_cell's_moment_μB": 5, "moment_on_the_guest_μB": 2.57, "highest_filled_orbital": {"eV": -0.04, "percent_on_the_guest": 5}, "lowest_empty_orbital": {"eV": 1.09, "percent_on_the_guest": 12}}}}, "DD-RSH-CAM": {"moments_and_shares": "Hirshfeld's and Voronoi's, in our DFT code", "nearest_atoms_of_the_replaced_atom_Å": {"S": [2.39, 2.39, 2.39, 2.39, 2.39, 2.39]}, "by_charge": {"0": {"nearest_atoms_Å": {"S": [2.44, 2.45, 2.45, 2.47, 2.49, 2.52]}, "guest_off_its_site_Å": 0.05, "largest_move_of_a_host_atom_Å": 0.14, "the_cell's_moment_μB": 3, "moment_on_the_guest_μB": 2.67, "highest_filled_orbital": {"eV": -0.42, "percent_on_the_guest": 3}, "lowest_empty_orbital": {"eV": 0.42, "percent_on_the_guest": 3}}, "-1": {"nearest_atoms_Å": {"S": [2.43, 2.43, 2.47, 2.47, 2.49, 2.49]}, "guest_off_its_site_Å": 0.05, "largest_move_of_a_host_atom_Å": 0.11, "the_cell's_moment_μB": 4, "moment_on_the_guest_μB": 2.7, "highest_filled_orbital": {"eV": -0.28, "percent_on_the_guest": 4}, "lowest_empty_orbital": {"eV": 0.69, "percent_on_the_guest": 3}}, "-2": {"nearest_atoms_Å": {"S": [2.44, 2.44, 2.44, 2.45, 2.46, 2.46]}, "guest_off_its_site_Å": 0.02, "largest_move_of_a_host_atom_Å": 0.11, "the_cell's_moment_μB": 5, "moment_on_the_guest_μB": 2.74, "highest_filled_orbital": {"eV": -0.08, "percent_on_the_guest": 4}, "lowest_empty_orbital": {"eV": 0.91, "percent_on_the_guest": 8}}, "-3": {"nearest_atoms_Å": {"S": [2.44, 2.44, 2.45, 2.45, 2.46, 2.47]}, "guest_off_its_site_Å": 0.05, "largest_move_of_a_host_atom_Å": 0.12, "the_cell's_moment_μB": 4, "moment_on_the_guest_μB": 2.69, "highest_filled_orbital": {"eV": 0.16, "percent_on_the_guest": 7}, "lowest_empty_orbital": {"eV": 1.04, "percent_on_the_guest": 7}}}}}, "structure": {"host": {"relaxed_in": "r²SCAN+rVV10", "relaxed_by": "our DFT code", "cell": {"a": 3.175, "c": 18.585}, "sites": [["Mo", "3a", 0, 0, 0], ["S", "3a", 0, 0, 0.2497], ["S", "3a", 0, 0, 0.417]], "starting_structure": "a measured one from the Crystallography Open Database"}, "defect_in_r²SCAN+rVV10": {"supercell_vectors_Å": [[6.351, -3.667, -6.195], [0.0, 7.333, -6.195], [6.351, 3.667, 6.195]], "the_16_nearest_atoms_from_the_guest_by_charge_Å": {"0, not settled": [["S", 1.35, -1.02, -1.46], ["S", -0.22, 1.69, -1.45], ["S", 1.31, -1.0, 1.54], ["S", -0.22, 1.66, 1.54], ["S", -1.68, -0.96, -1.34], ["S", -1.8, -1.03, 1.64], ["Mo", 2.98, -0.13, 0.04], ["Mo", 1.36, 2.66, 0.05], ["Mo", 1.37, -2.9, 0.07], ["Mo", -1.84, 2.66, 0.07], ["Mo", -1.81, -2.88, 0.11], ["Mo", -3.42, -0.11, 0.11], ["S", 2.95, 1.72, -1.5], ["S", 2.94, 1.71, 1.6], ["S", -0.24, -3.78, -1.47], ["S", -3.4, 1.71, -1.47]], "-1, not settled": [["S", 1.41, -0.91, -1.48], ["S", 1.41, -0.91, 1.48], ["S", -0.11, 1.76, 1.5], ["S", -0.11, 1.76, -1.5], ["S", -1.7, -0.95, -1.5], ["S", -1.7, -0.95, 1.51], ["Mo", 3.1, -0.02, 0.0], ["Mo", 1.49, 2.74, 0.0], ["Mo", 1.47, -2.81, 0.0], ["Mo", -1.72, 2.74, 0.0], ["Mo", -1.74, -2.81, 0.0], ["Mo", -3.33, -0.05, 0.0], ["S", 3.06, 1.8, -1.56], ["S", 3.07, 1.81, 1.56], ["S", -0.13, -3.7, -1.55], ["S", -0.13, -3.7, 1.55]], "-2": [["S", 1.58, -0.93, -1.52], ["S", -0.01, 1.83, -1.53], ["S", -1.6, -0.93, -1.52], ["S", -0.01, 1.83, 1.54], ["S", 1.58, -0.94, 1.54], ["S", -1.59, -0.93, 1.53], ["Mo", 1.58, 2.77, 0.0], ["Mo", 3.19, -0.02, 0.0], ["Mo", -1.61, 2.77, 0.0], ["Mo", 1.6, -2.79, 0.0], ["Mo", -3.22, -0.02, 0.01], ["Mo", -1.62, -2.78, 0.0], ["S", 3.15, 1.81, -1.54], ["S", 3.15, 1.82, 1.55], ["S", -3.18, 1.81, -1.54], ["S", -0.01, -3.67, -1.54]]}}}, "notes": {"on all the methods": ["Charges from +3 to −5 were calculated, in a supercell of 48 atoms whose images lie 9.6 Å apart. There, at one mean-value k-point, away from Γ, VASP relaxed 114 defect structures with PBEsol, and then, with r²SCAN+rVV10, the best at each charge that the defect held. A relaxation stops, often at its first step in the second functional, once it is predicted to gain under 4 meV more in the first or 8 meV in the second (16 after its first step), and that gain is counted. One that runs out of steps may have up to 50 meV left. The size correction (after Kumagai and Oba) uses a static permittivity of 5.9 to 14.9 by axis. That correction takes the crystal as uniform, and served for the search's comparisons of sites, structures and spins in PBEsol and r²SCAN+rVV10, and for relaxation energies. For the formation energies and levels it was then replaced, in each functional and supercell, by a like correction for a Gaussian charge in a stack of dielectric slabs, one for each layer, with 0.7 Å of vacuum between them and the same overall permittivities. That includes a dipole across the nearest gap between layers, whose size was matched to the far atoms' potentials. None of the tests against measurements used the slabs. Of the structures in PBEsol, 40 began from random distortions, at charges of +2, +1, 0, −1, −2 and −3. Where PBEsol left other forms near the best there, the lowest few were relaxed in r²SCAN+rVV10 too. Last, eight in PBEsol began from the best structure of a nearby charge. That stage found no clearly lower state that is counted. Since the first supercell's size can decide between close structures, one more of them, at a charge of +1, was relaxed in r²SCAN+rVV10 in a larger one too. No clearly lower state came of that. Its best at −4 and −5 was so far from stable in PBEsol that it was taken no further.", "Only the nearest neighbours are listed, so longer bonds may be left out.", "Every value leaves out spin–orbit coupling, which in r²SCAN+rVV10 narrows the host's gap by 0.03 eV (3%).", "The host was relaxed with its symmetry kept. On a coarser k-mesh that both codes took, VASP's gap with the supercell's PAW files differs from our DFT code's in HSE06 by +0.014 eV (+1.0%), and in DD-RSH-CAM by +0.005 eV (+0.4%).", "DD-RSH-CAM's share of exact exchange comes from the electronic permittivity in r²SCAN, and wasn't made self-consistent. Fitted to the screening in the random-phase approximation on r²SCAN's bands, its inverse range is 1.39 Å⁻¹.", "The search can still miss a lower structure. In 91 settled defects of a random sample, twelve further random starting structures at each charge that they held lowered the least energy at some Fermi level by over 0.1 eV in 11, in r²SCAN's first supercell. The median of those falls was 0.4 eV (17% of the gap), and the largest 1.9 eV. Counting unstable charges too, 27 of 424 states fell by over 0.1 eV. This record's values include no such further random structures.", "To scale any error here, 0.1 eV is 7% of this crystal's gap in HSE06. The tests and other runs of ours that the methods' notes cite mostly used earlier builds of the programs."], "on r²SCAN+rVV10": ["Aligned by the mean electrostatic potential, HSE06's valence-band top lies 0.29 eV below r²SCAN+rVV10's, and its conduction-band bottom 0.11 eV above r²SCAN+rVV10's, whose gap is 1.03 eV with the supercell's settings. Unless it is said below, a deep level stays put while those edges move, so its depth changes by that edge's shift.", "With r²SCAN+rVV10, VASP also relaxed the states that are stable or nearly so in a larger supercell, of 96 atoms whose images lie 12.7 Å apart, and corrected them likewise. That changed their energies by +0.05 eV at +2, +0.09 eV at +1, +0.03 eV at 0, +0.05 eV at −1, +0.09 eV at −2 and +0.13 eV at −3. In that cell they and the perfect crystal were last relaxed with four k-points in place of one, which by itself changed their energies by up to 0.09 eV. But at +2 the run with four can't be used, as it didn't finish, moved the far atoms too or brought one of the defect's levels into a band. So the energy there is less sure, and takes that change from the nearest charge that has its own. The results include those changes, while the structures and the relaxation that follows a capture are the first cell's. Any other charge takes the change of the nearest one that was repeated. Counting from the valence-band top, the first cell alone gave (+1/0) at 0.05 eV; (0/−1) at 0.58 eV; (−1/−2) at 0.85 eV.", "No positive state was found to be stable in the gap (though the crossing (+1/0) lies only 0.01 eV inside the valence band).", "At a charge of −1, with four unpaired electrons and 45% of the atoms' spin on one Co, it has 6 S at 2.24 to 2.47 Å, where Mo had 6 S at 2.40 Å. At a charge of −2, with five unpaired electrons and 53% of the atoms' spin on one Co, it has 6 S at 2.39 Å, where Mo had 6 S at 2.40 Å. At a charge of 0, with three unpaired electrons and 38% of the atoms' spin on one Co, it has 6 S at 2.23 to 2.64 Å, where Mo had 6 S at 2.40 Å, and lies 0.3 Å off the site.", "At a charge of 0 the defect can capture an electron from the conduction-band bottom, which frees 0.82 eV. The atoms then move, by 1.9 amu^½ Å in mass-weighted distance, and give 0.15 eV to phonons, so the emission peaks at 0.68 eV. By the forces that set off that motion, the phonons' mean energy is 28 meV, and so the Huang–Rhys factor is 5.4. That makes the band 0.15 eV wide at half its height in the cold, and 0.22 eV at 300 K. The two states' parabolas cross 0.77 eV up, which is the classical barrier to capture without light. Any error in HSE06's gap passes into these energies. Stiff modes rule the phonons' mean energy, so the Huang–Rhys factor is a lower bound. This isn't the light of a transition within Co's own d or f shells, which wasn't calculated. In our tests of an earlier version of this method in GaN, emission peaks were 0.15 to 0.9 eV too low, or 4 to 26% of its gap.", "Each layer's mean position in its plane was held, since in a supercell one defect can make whole layers slide, as it couldn't in a large crystal. Where Co has a partly filled d or f shell, its levels are less sure, since r²SCAN misplaces such a shell. The spin isn't settled, since in the first supercell, with one unpaired electron the charge of 0 lies only about 0.12 eV higher than with three; and with no unpaired electrons the charge of −1 lies only about 0.09 eV higher than with four.", "These further numbers aren't settled. At a charge of −2 the search for a trapped hole found one that is bound by 1.31 eV, but only 23% of it lies on its leading atom.", "The size correction reaches 1.8 eV in the first supercell, so the energy at a charge of −3 is less sure.", "The chemical potentials rest on energies at 0 K in r²SCAN+rVV10, by our DFT code, of the elements, the host and any competing phases, each relaxed within its symmetry and searched for lower magnetic states in small cells. Those phases were picked from lists of known and predicted crystals by earlier calculations and learned potentials' estimates, so one may have been missed. Unmeasured cells that seem to be only the host with a little of the guest weren't counted.", "The formation energy depends only on the difference between the two chemical potentials, and other pairs may give the same."], "on HSE06": ["Our DFT code then relaxed the perfect cell and 18 of the defect's structures in HSE06, on the same lattice but without dispersion forces. The perfect cell's atoms moved by up to 0.02 Å, which gained 0.12 eV, and the defect's structures were given the same moves beforehand. The valence-band top and the gap of 1.30 eV are HSE06's by our DFT code for the crystal's own cell, whose atoms were relaxed likewise, but on a k-mesh and with its symmetry kept. That narrowed the gap by 0.13 eV.", "At each structure's end our DFT code searched for a lower electronic state, with the net spin free. The atoms were held in that search, so it can miss a state that is lower only once they have moved. For the states that count it found none more than 0.03 eV lower.", "At a charge of +1 the defect was also relaxed from the structure and spin that it has in DD-RSH-CAM, which gave the state that counts, whose gain on relaxing is from there. At a charge of 0 the defect was also relaxed from the structure and spin that it has in DD-RSH-CAM, which gave the state that counts, whose gain on relaxing is from there. At a charge of −1 the defect was also relaxed from the structure and spin that it has in DD-RSH-CAM, which gave the state that counts, whose gain on relaxing is from there.", "With r²SCAN+rVV10, VASP also relaxed the states that are stable or nearly so in a larger supercell, of 96 atoms whose images lie 12.7 Å apart, and corrected them likewise. That changed their energies by +0.05 eV at +2, +0.09 eV at +1, +0.03 eV at 0, +0.05 eV at −1, +0.09 eV at −2 and +0.13 eV at −3. In that cell they and the perfect crystal were last relaxed with four k-points in place of one, which by itself changed their energies by up to 0.09 eV. But at +2 the run with four can't be used, as it didn't finish, moved the far atoms too or brought one of the defect's levels into a band. So the energy there is less sure, and takes that change from the nearest charge that has its own. HSE06 wasn't run in that cell, and its energies at those charges are given the same changes. Any other charge takes the change of the nearest one that was repeated.", "As the Fermi level rises through the gap, the defect's charge goes from 0 to −1, then −2. (0/−1) lies 0.31 eV above the valence-band top and 0.98 eV below the conduction-band bottom. (−1/−2) lies 0.75 eV above the valence-band top and 0.55 eV below the conduction-band bottom. No positive state was found to be stable in the gap (though the crossing (+1/0) lies only 0.20 eV inside the valence band).", "Counting from the valence-band top, the study from r²SCAN+rVV10's energies, in HSE06's gap of 1.43 eV on r²SCAN's structure, has (0/−1) at 0.60 eV; (−1/−2) at 0.89 eV.", "At a charge of −1, with four unpaired electrons and 48% of the atoms' spin on one Co, it has 6 S at 2.40 to 2.44 Å, where Mo had 6 S at 2.39 Å. At a charge of 0, with three unpaired electrons and 53% of the atoms' spin on one Co, it has 6 S at 2.42 Å, where Mo had 6 S at 2.39 Å. At a charge of −2, with five unpaired electrons and 50% of the atoms' spin on one Co, it has 6 S at 2.41 Å, where Mo had 6 S at 2.39 Å.", "The defect's own relaxation in HSE06 gained 0.01 eV at +3, 0.02 eV at +2, 0.07 eV at +1, 0.08 eV at 0, 0.06 eV at −1, 0.04 eV at −2 and 0.04 eV at −3.", "At a charge of −2 the defect can capture a hole from the valence-band top, which frees 0.75 eV. The atoms then move, by 0.8 amu^½ Å in mass-weighted distance, and give 0.04 eV to phonons, so the emission peaks at 0.71 eV. They relax too little within the cell for the phonons' energy to be told from noise, but by a classical estimate the band is 0.11 eV wide at half its height at 300 K. As it came, that energy is 33 meV, for a Huang–Rhys factor of 1.2, which is only for information. The two states' parabolas cross 3.2 eV up, which is the classical barrier to capture without light. Any error in HSE06's gap passes into these energies. This isn't the light of a transition within Co's own d or f shells, which wasn't calculated. With so little relaxation the barrier can't be told from noise either. This hybrid's light, as it's calculated here, wasn't checked against measurement.", "Each layer's mean position in its plane was held, since in a supercell one defect can make whole layers slide, as it couldn't in a large crystal. Where Co has a partly filled d or f shell, its levels are less sure, since its starting structures and spins come from semilocal functionals, and a hybrid too can misplace such a shell."], "on DD-RSH-CAM": ["Our DFT code then relaxed the perfect cell and 18 of the defect's structures in DD-RSH-CAM, on the same lattice but without dispersion forces. The perfect cell's atoms moved by up to 0.02 Å, which gained 0.13 eV, and the defect's structures were given the same moves beforehand. The valence-band top and the gap of 1.32 eV are DD-RSH-CAM's by our DFT code for the crystal's own cell, whose atoms were relaxed likewise, but on a k-mesh and with its symmetry kept. That narrowed the gap by 0.13 eV. DD-RSH-CAM's share of exact exchange falls from 100% at short range to 8% at long range, which is the inverse of the crystal's electronic permittivity, and is half way between at 0.3 Å. Where a band edge is made of d levels whose shell isn't full, DD-RSH-CAM's gap can be far too wide: by 1 to 3 eV in the monoxides from MnO to NiO (Liu et al., 2020, J. Phys.: Condens. Matter 32, 015502). In our tests it is 0.7 eV too wide in TiO₂, whose shell is empty, and in LiCoO₂, whose cobalt has no moment, it is 6.5 eV where HSE06 gives 4.2.", "At each structure's end our DFT code searched for a lower electronic state, with the net spin free. The atoms were held in that search, so it can miss a state that is lower only once they have moved. At a charge of +3 the state that counts is that search's, with opposed moments and no net spin, and lies 1.46 eV below the state with no net spin from which the search began, which is part of its gain on relaxing. At a charge of +2 the state that counts is that search's, with one unpaired electron, and lies 0.31 eV below the state with one unpaired electron from which the search began, which is part of its gain on relaxing. At a charge of −3 the state that counts is that search's, with four unpaired electrons, and lies 0.12 eV below the state with two unpaired electrons from which the search began, which is part of its gain on relaxing.", "At a charge of +1 the defect was also relaxed from the structure and spin that it has in HSE06, which gave no clearly lower state that it holds tightly. At a charge of 0 the defect was also relaxed from the structure and spin that it has in HSE06, which gave no clearly lower state that it holds tightly. At a charge of −1 the defect was also relaxed from the structure and spin that it has in HSE06, which gave no clearly lower state that it holds tightly.", "With r²SCAN+rVV10, VASP also relaxed the states that are stable or nearly so in a larger supercell, of 96 atoms whose images lie 12.7 Å apart, and corrected them likewise. That changed their energies by +0.05 eV at +2, +0.09 eV at +1, +0.03 eV at 0, +0.05 eV at −1, +0.09 eV at −2 and +0.13 eV at −3. In that cell they and the perfect crystal were last relaxed with four k-points in place of one, which by itself changed their energies by up to 0.09 eV. But at +2 the run with four can't be used, as it didn't finish, moved the far atoms too or brought one of the defect's levels into a band. So the energy there is less sure, and takes that change from the nearest charge that has its own. DD-RSH-CAM wasn't run in that cell, and its energies at those charges are given the same changes. Any other charge takes the change of the nearest one that was repeated.", "As the Fermi level rises through the gap, the defect's charge goes from 0 to −1, then −2, then −3. (0/−1) lies 0.24 eV above the valence-band top and 1.08 eV below the conduction-band bottom. (−1/−2) lies 0.74 eV above the valence-band top and 0.58 eV below the conduction-band bottom. (−2/−3) lies 1.32 eV above the valence-band top and 0.01 eV below the conduction-band bottom. No positive state was found to be stable in the gap (though the crossing (+1/0) lies only 0.22 eV inside the valence band).", "Counting from the valence-band top, the study from r²SCAN+rVV10's energies, in HSE06's gap of 1.4 eV, has (0/−1) at 0.60 eV; (−1/−2) at 0.89 eV. That puts (0/−1) 0.82 eV and (−1/−2) 0.54 eV below HSE06's conduction-band bottom.", "At a charge of −1, with four unpaired electrons and 49% of the atoms' spin on one Co, it has 6 S at 2.43 to 2.49 Å, where Mo had 6 S at 2.39 Å. At a charge of 0, with three unpaired electrons and 58% of the atoms' spin on one Co, it has 6 S at 2.44 to 2.52 Å, where Mo had 6 S at 2.39 Å. At a charge of −2, with five unpaired electrons and 53% of the atoms' spin on one Co, it has 6 S at 2.45 Å, where Mo had 6 S at 2.39 Å. At a charge of −3, with four unpaired electrons and 61% of the atoms' spin on one Co, it has 6 S at 2.44 to 2.47 Å, where Mo had 6 S at 2.39 Å.", "The defect's own relaxation in DD-RSH-CAM gained 1.49 eV at +3, 0.77 eV at +2, 1.22 eV at +1, 0.99 eV at 0, 0.77 eV at −1, 0.20 eV at −2 and 1.45 eV at −3.", "At a charge of −2 the defect can capture a hole from the valence-band top, which frees 0.74 eV. The atoms then move, by 1.0 amu^½ Å in mass-weighted distance, and give 0.07 eV to phonons, so the emission peaks at 0.67 eV. They relax too little within the cell for the phonons' energy to be told from noise, but by a classical estimate the band is 0.14 eV wide at half its height at 300 K. As it came, that energy is 34 meV, for a Huang–Rhys factor of 2.0, which is only for information. The two states' parabolas cross 1.7 eV up, which is the classical barrier to capture without light. Any error in DD-RSH-CAM's gap passes into these energies. This isn't the light of a transition within Co's own d or f shells, which wasn't calculated. With so little relaxation the barrier can't be told from noise either. This hybrid's light, as it's calculated here, wasn't checked against measurement.", "Each layer's mean position in its plane was held, since in a supercell one defect can make whole layers slide, as it couldn't in a large crystal. Where Co has a partly filled d or f shell, its levels are less sure, since its starting structures and spins come from semilocal functionals, and a hybrid too can misplace such a shell. That near the conduction-band bottom, and at so high a charge, (−2/−3) may not lie in the gap at all, given the error of the correction for the cell's size."]}, "run_times": ["HSE06 single point, with a search for lower states, in our DFT code, 2 runs (48 atoms): 473 to 719 s each on 8 vCPUs (AMD EPYC, Intel Xeon).", "HSE06 relaxation, with a search for lower states, in our DFT code, 17 runs (48 atoms): 346 to 4,658 s each on 8 vCPUs (AMD EPYC, Intel Xeon).", "HSE06 band edges of the host in our DFT code, 2 runs (3 atoms): 21 to 24 s each on 16 vCPUs (Intel Xeon).", "HSE06 relaxation of the host's own cell in our DFT code (3 atoms): 12 s on 8 vCPUs (AMD EPYC).", "HSE06 relaxation, with a search for lower states, in our DFT code, 2 runs (48 atoms): 38 to 42 s each on one H100.", "DD-RSH-CAM single point, with a search for lower states, in our DFT code, 2 runs (48 atoms): 1,574 to 2,020 s each on 8 vCPUs (Intel Xeon).", "DD-RSH-CAM relaxation, with a search for lower states, in our DFT code, 17 runs (48 atoms): 122 to 10,417 s each on 8 vCPUs (AMD EPYC, Intel Xeon).", "DD-RSH-CAM band edges of the host in our DFT code, 2 runs (3 atoms): 17 to 25 s each on 16 vCPUs (AMD EPYC, Intel Xeon).", "DD-RSH-CAM relaxation of the host's own cell in our DFT code (3 atoms): 15 s on 8 vCPUs (Intel Xeon).", "DD-RSH-CAM relaxation, with a search for lower states, in our DFT code, 2 runs (48 atoms): 45 to 97 s each on one H100.", "HSE06 single point of a reference in our DFT code, 2 runs (1 to 2 atoms): 22 to 239 s each on 8 vCPUs (AMD EPYC).", "r²SCAN+rVV10 single point, with a search for lower states, in our DFT code, 4 runs (48 atoms): 51 to 364 s each on 8 vCPUs (AMD EPYC, Intel Xeon).", "r²SCAN+rVV10 single point of a reference in our DFT code, 2 runs (1 to 2 atoms): 8 to 22 s each on 8 vCPUs (AMD EPYC)."]}